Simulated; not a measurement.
{"formula": "AuBi2Se", "space_group": "R-3m", "property": "Mössbauer parameters", "of": {"nucleus": "197Au"}, "method": {"name": "r²SCAN+rVV10", "program": "dft", "known_error": "Those of linear gold(I) were 11 to 38% too small, and those of square-planar gold(III) up to 1.9 mm/s off, most of all where the measured one is near zero."}, "notes": ["Spin–orbit coupling is left out, which can move the gradients at and beside Au and Bi. In our tests it moved some heavy elements' by next to nothing, and Bi's in Bi₂Se₃ by over half.", "The line was fitted to shifts from −1.47 to +2.45 mm/s, so one outside that range may be further off."], "structure": {"cell": {"a": 4.012, "c": 22.472}, "sites": [["Au", "3a", 0, 0, 0], ["Bi", "6c", 0, 0, 0.2559], ["Se", "3b", 0, 0, 0.5]], "relaxed_in": "r²SCAN+rVV10", "starting_structure": "a calculated one from the Alexandria database"}, "values": {"sites": {"Au": {"isomer_shift_mm_per_s": null, "quadrupole_splitting_mm_per_s": -1.17, "Vzz_1e21_V_per_m2": -11.0, "asymmetry": 0, "Vzz_axis": "along c"}}}, "ground_state": {"method": "r²SCAN+rVV10", "program": "dft", "energy_above_hull_meV_per_atom": 80, "magnetic_order": "none"}, "notes_on_the_results": {"notes": ["The parameters are for atoms at rest. Velocities are for the γ ray of 77.3 keV. The splitting has the sign of eQVzz, for the ground level's tabulated quadrupole moment Q of +547 mb (Stone, IAEA, INDC(NDS)-0833, 2021).", "At Au the isomer shift comes out as +4.52 mm/s.", "By Löwdin's projections in the DFT code, Au's d orbitals hold 9.63 electrons, and dxy + dx²−y² − (dxz + dyz)/2 − dz² is +0.03, with z along the axis of Vzz. These counts move charge from anions to cations, so they compare only between sites with like neighbours, and to about 0.03 electron. A positive imbalance makes Vzz more positive, but uneven p orbitals, which aren't counted, often outweigh it.", "The isomer shift is against a source in Pt, from the density at the nucleus by a straight line that is fitted to the measured shifts of 12 sites. It misses those by nearly a fifth of their range, so the shift isn't given as a value."]}, "run_times": {"this_property": ["r²SCAN+rVV10 single point with electric field gradients (4 atoms, 10,800 k-points): 85 s on 4 vCPUs (Intel Xeon).", "r²SCAN+rVV10 single point with electric field gradients on a coarser k-mesh as a check (4 atoms, 4,000 k-points): 66 s on 4 vCPUs (Intel Xeon).", "r²SCAN+rVV10 single point (4 atoms, 2,646 k-points): 23 s on 4 vCPUs (AMD EPYC).", "Together these used 12 vCPU-minutes."]}}